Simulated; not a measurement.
{"series": "Loss of Br from MClBr as a radical, in the gas", "what_changes": "the central atom, M", "about": "These values are gathered from the members' own records, and the series may have further members that aren't given here. A pair of members is compared in the methods that have both. The methods disagree on it if two put it in opposite orders, each by more than any stated margin, and it's otherwise too close to tell if one is within that margin. Signs are counted likewise. A percentage is null where the mean size is within the margin. Agreement between methods doesn't show that they're right.", "quantities": [{"quantity": "the reaction's enthalpy at 298 K, in kJ/mol", "methods_and_checks": ["Single points, in Gaussian bases, on PBE0-D3(BJ) structures, with shared vibrational and spin–orbit terms. CCSD(T) is in a triple-zeta basis, with MP2's correction to quadruple zeta. A member may never have been made. The check that follows covers only the members that are marked as within it. On 36 measured main-group bond enthalpies (nearly all to H, halogens or alkyls, and none of them to Ga or In), ωB97M-V is off by a mean of 10 kJ/mol (3.1%), and passes the marks that were set beforehand."], "members": [{"member": "MgClBr", "ωB97M-V": 397.9, "PBE0-D3(BJ)": 388.9, "r²SCAN-D4": 396.4, "ωB97M(2)": 389.1, "CCSD(T)": 397.9}, {"member": "ZnClBr", "note": "It's within the check.", "ωB97M-V": 369.2, "PBE0-D3(BJ)": 370.1, "r²SCAN-D4": 374.2, "ωB97M(2)": 378.6, "CCSD(T)": 383.5}, {"member": "SeClBr", "note": "It's within the check.", "ωB97M-V": 188.1, "PBE0-D3(BJ)": 204.6, "r²SCAN-D4": 205.3, "ωB97M(2)": 198.9, "CCSD(T)": 194.0}, {"member": "TeClBr", "note": "It's within the check. TeCl has a degenerate ground state, whose spin–orbit lowering (about 22 kJ/mol to first order) is treated only roughly, and may be missed in part or wholly. Every method shares that error.", "ωB97M-V": 190.7, "PBE0-D3(BJ)": 207.6, "r²SCAN-D4": 207.4, "ωB97M(2)": 202.7, "CCSD(T)": 198.3}], "agreement": {"margin": 4.0, "all methods": {"on_each_member's_sign": {"agree": 4, "disagree": 0}, "on_each_pair's_order": {"agree": 5, "disagree": 0, "too_close_to_tell": 1}}, "PBE0-D3(BJ) against ωB97M-V": {"on_each_member's_sign": {"agree": 4, "disagree": 0}, "on_each_pair's_order": {"agree": 5, "disagree": 0, "too_close_to_tell": 1}, "mean_difference": 6.33, "mean_absolute_difference_as_percent_of_the_mean_size": 3.8, "mean_absolute_difference_in_changes_between_members_as_percent_of_their_mean_size": 11.5}, "r²SCAN-D4 against ωB97M-V": {"on_each_member's_sign": {"agree": 4, "disagree": 0}, "on_each_pair's_order": {"agree": 5, "disagree": 0, "too_close_to_tell": 1}, "mean_difference": 9.35, "mean_absolute_difference_as_percent_of_the_mean_size": 3.5, "mean_absolute_difference_in_changes_between_members_as_percent_of_their_mean_size": 8.4}, "ωB97M(2) against ωB97M-V": {"on_each_member's_sign": {"agree": 4, "disagree": 0}, "on_each_pair's_order": {"agree": 5, "disagree": 0, "too_close_to_tell": 1}, "mean_difference": 5.85, "mean_absolute_difference_as_percent_of_the_mean_size": 3.6, "mean_absolute_difference_in_changes_between_members_as_percent_of_their_mean_size": 7.9}, "CCSD(T) against ωB97M-V": {"on_each_member's_sign": {"agree": 4, "disagree": 0}, "on_each_pair's_order": {"agree": 5, "disagree": 0, "too_close_to_tell": 1}, "mean_difference": 6.95, "mean_absolute_difference_as_percent_of_the_mean_size": 2.4, "mean_absolute_difference_in_changes_between_members_as_percent_of_their_mean_size": 5.5}}}, {"quantity": "the length of the bond that breaks, in Å", "methods_and_checks": ["Relaxed in PBE0-D3(BJ), in the DFT code. On 33 measured gas-phase bond lengths, PBE0-D3(BJ) is off by a mean of 0.009 Å (0.5%), and passes the marks that were set beforehand."], "members": [{"member": "MgClBr", "PBE0-D3(BJ)": 2.312}, {"member": "ZnClBr", "PBE0-D3(BJ)": 2.198}, {"member": "SeClBr", "PBE0-D3(BJ)": 2.297}, {"member": "TeClBr", "PBE0-D3(BJ)": 2.47}]}]}